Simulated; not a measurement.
{"subject": "Diffusion of one Ir adatom on monolayer h-BN under 3% of biaxial tension", "series": ["Adatoms on monolayer h-BN under 3% of biaxial tension, in which the adatom changes", "Ir adatoms on monolayer h-BN, under strain, in which the biaxial strain changes"], "substrate": "The cell has B₂₅N₂₅ and one adatom, in 12.87 × 12.87 Å at 60°, and is 15.5 Å high. The sheet is free-standing, with no atom held, and its unstrained r²SCAN+rVV10 lattice constant is 2.499 Å. The clean slab was relaxed in each semilocal method, also from one random shake, which found nothing lower by over 0.02 eV.", "method": {"r²SCAN+rVV10": "Plane-wave PAW in the DFT code, with a cutoff of 570 eV (the middle of a smooth one), 2 × 2 k-points centred on Γ, Gaussian smearing of 0.01 eV extrapolated to zero, and a dipole correction. Spin is collinear, with a free moment. Each site and saddle is converged to 0.03 eV/Å on DFT's own forces, and each saddle's DFT curvature along its path is negative or nearly zero, unless a doubt says otherwise. Forces had an SCF tolerance of 1e-6 eV an atom, which is looser than the default. Each energy had the default, and the program's search for lower electronic states.", "rev-vdW-DF2": "Converged in the same way at its own lattice constant (+0.4%), with a cutoff of 510 eV. r²SCAN+rVV10's points didn't give its barriers, so it had a search of its own, from those paths.", "PBEsol": "Converged in the same way at its own lattice constant (+0.2%), with a cutoff of 510 eV. r²SCAN+rVV10's points didn't give its barriers, so it had a search of its own, from those paths.", "HSE06+D3(BJ)": "Single points on r²SCAN+rVV10's structures, at 510 eV, with the search for lower electronic states. D3 has its published weights, under which its coefficients can jump along a path, so the barriers are HSE06's without it. Only each route's highest saddle was repeated.", "search": "The learned potential PET-MAD-S v1.6.0 and then PET-OMat-S v1.0.0, corrected to this case's 57 r²SCAN+rVV10 points, proposed the structures. From 6 unlike places it found 3 sites and traced 2 paths between sites. Exchange with the surface's atoms isn't covered. Every energy here is DFT's, but which sites a saddle joins, and the stability of each point in other directions, rest on that corrected potential.", "left_out": "The energies have no zero-point or thermal part, and no spin–orbit coupling. The cell is neutral, and the surface has no defects but those named."}, "known_errors": ["Against 87 measured barriers on flat faces, mostly of metals, r²SCAN+rVV10's median error is 26% (0.08 eV), more often too high than too low, which misses our mark of 20%. Between cases that share an adatom or a substrate and differ by over 0.1 eV, it has the right order in 169 of 186 pairs, with a mean error of 47% of the mean difference. The measurements have errors too, and those of different laboratories sometimes differ severalfold. Only 9 of them aren't on metals (Ge(001), Si(001), TiO2(110), graphene), and there the median error is 31% (0.09 eV), or 26% in PBEsol.", "Against 26 measured adsorption energies of metal atoms, nearly all on metals, r²SCAN+rVV10's median error is 26% (0.53 eV; always guessing the measured median gives 15%), and it binds too strongly in 21. That misses our mark of 10%.", "A harder search from other starts, begun on another potential, was made for 10 random cases of this sort. It changed 1 of 8 barriers by over 0.03 eV (+0.03 eV), and 1 more had a value in only one of the searches. Rearranged structures are only met by chance, and it met one over 0.1 eV below the usual search's lowest in none of those cases. In one its lowest site was 0.4 eV (15%) higher.", "In 5 random cases on sheets, a wider cell changed barriers by a mean of 0.01 eV (2% of their mean size) and at most 0.02 eV, and adsorption energies by a mean of 0.03 eV (1% of their mean size) and at most 0.08 eV. In 1 case the larger cell gave no barrier."], "meanings": "An adsorption energy is from the clean slab and the free atom, and is negative where the atom binds. A barrier for hopping is the highest saddle on the lowest route that was found from the adatom's lowest site to a copy of it, less that site's energy. A structure counts as rearranged, and not as a site, if an atom of the slab has left its place, or if the adatom lies over 2 Å below where it would touch the slab from above (by covalent radii).", "doubts": ["Some of these results are doubtful; see the notes after them."], "energies_eV": {"barrier for hopping, in the easiest direction": {"rev-vdW-DF2": 0.406, "PBEsol": 0.303}, "adsorption energy": {"r²SCAN+rVV10": -1.248, "rev-vdW-DF2": -1.527, "PBEsol": -1.884, "HSE06+D3(BJ)": -0.946}}, "not_found": ["r²SCAN+rVV10 has no barrier for hopping in the easiest direction, as it didn't converge on a saddle at the top of the path."], "agreement_between_methods": ["The barrier for hopping spans 0.103 eV among these 2 methods, or 29% of their mean size.", "The adsorption energy spans 0.938 eV among these 4 methods, or 67% of their mean size.", "They agree on the sign of each energy that more than one of them gives."], "rates_per_second": {"about": "At 25, 100, 250 and 400 °C, for crossing one copy of that saddle from the site that its barrier counts from, by transition-state theory with no tunnelling or recrossing. The prefactors haven't been checked against measurements, and an error of 0.1 eV in a barrier changes a rate 49-fold at 25 °C and 5.6-fold at 400 °C.", "hopping, in the easiest direction": {"prefactor": "6.2e12, 7.8e12, 1.1e13, 1.4e13 (assumed to be kT/h, so these rates may be tenfold off or more)", "rev-vdW-DF2": "8.5e5, 2.6e7, 1.3e9, 1.3e10", "PBEsol": "4.7e7, 6.3e8, 1.3e10, 7.6e10", "fastest_over_slowest": "55, 25, 9.8, 5.9"}}, "sites_and_saddles_in_r²SCAN+rVV10": {"lowest site": {"place": "a hexagon's centre", "nearest_neighbours_A": "3 B at 2.39, 3 N at 2.44", "height_over_the_clean_slab's_outermost_atom_A": 1.87, "most_displaced_atom_of_the_slab": "N, by 0.06 Å", "adatom's_Bader_charge_e": -0.04, "adatom's_Hirshfeld_moment_muB": 2.57, "cell's_moment_muB": 3.0, "highest_filled_and_lowest_empty_level_at_the_sampled_k_points_from_the_vacuum_eV": {"r²SCAN+rVV10": [-5.07, -3.39], "HSE06+D3(BJ)": [-5.06, -2.77]}, "atoms_around_the_adatom_A": "Ir 0.00 0.00 0.00; B 1.30 0.75 -1.85; B 0.00 -1.51 -1.85; B -1.31 0.75 -1.85; N 1.30 -0.75 -1.93; N 0.00 1.50 -1.93; N -1.30 -0.75 -1.93; N 2.59 1.49 -1.87; N 0.00 -2.99 -1.87; N -2.59 1.49 -1.87; B 2.59 -1.50 -1.88; B 0.00 2.99 -1.88; B -2.59 -1.50 -1.88"}, "other site 1": {"energy_over_the_lowest_site_eV": 0.012, "place": "0.2 Å from the site above N", "nearest_neighbours_A": "1 N at 2.02, 2 B at 2.37", "height_over_the_clean_slab's_outermost_atom_A": 2.0, "most_displaced_atom_of_the_slab": "B, by 0.12 Å", "adatom's_Bader_charge_e": -0.02, "adatom's_Hirshfeld_moment_muB": 0.98, "cell's_moment_muB": 1.0, "highest_filled_and_lowest_empty_level_at_the_sampled_k_points_from_the_vacuum_eV": {"r²SCAN+rVV10": [-5.01, -3.9]}, "atoms_around_the_adatom_A": "Ir 0.00 0.00 0.00; N -0.17 -0.10 -2.02; B -0.16 1.42 -1.88; B 1.16 -0.86 -1.89; B -1.48 -0.86 -1.98; N 1.15 2.15 -2.00; N 2.44 -0.09 -1.99; N -1.46 2.15 -1.98; N 1.14 -2.34 -1.98; N -2.74 -0.09 -2.01; N -1.45 -2.34 -2.02; B 2.43 1.40 -2.01; B -2.73 1.40 -2.00; B -0.15 -3.07 -2.00"}}, "in_the_other_searches": {"rev-vdW-DF2": {"lowest site": {"place": "the site above N", "nearest_neighbours_A": "1 N at 2.02, 1 B at 2.41, 1 B at 2.47, 1 B at 2.48", "size_of_the_adatom's_moment_muB": 0.96}, "saddle of the easiest hop": {"place": "0.5 Å from a hexagon's centre", "nearest_neighbours_A": "1 B at 2.10, 2 N at 2.25", "size_of_the_adatom's_moment_muB": 0.87}}, "PBEsol": {"lowest site": {"place": "the site above N", "nearest_neighbours_A": "1 N at 2.00, 1 B at 2.31, 2 B at 2.42", "size_of_the_adatom's_moment_muB": 0.94}, "saddle of the easiest hop": {"place": "0.4 Å from a hexagon's centre", "nearest_neighbours_A": "1 B at 2.09, 2 N at 2.21, 2 B at 2.42", "size_of_the_adatom's_moment_muB": 0.85}}}, "clean_surface": {"band_edges_on_a_Γ_centred_3x3_mesh_from_the_vacuum_eV": {"r²SCAN+rVV10": [-6.15, -1.03], "HSE06+D3(BJ)": [-6.68, -0.94]}, "the_same_at_the_k_points_of_the_adatom's_runs,_which_can_miss_the_edges": {"r²SCAN+rVV10": [-6.32, -0.93], "HSE06+D3(BJ)": [-6.86, -0.94]}}, "free_atom": {"moment_muB": {"r²SCAN+rVV10": 3.0, "rev-vdW-DF2": 3.0, "PBEsol": 3.0, "HSE06+D3(BJ)": 3.0}}, "notes_on_the_results": {"doubts": ["The search in rev-vdW-DF2 ended with a site or path that DFT hadn't converged and that might change a barrier.", "The methods give the adatom unlike spins at its lowest site, with 2.6 μB in r²SCAN+rVV10, 1.0 μB in rev-vdW-DF2, 0.9 μB in PBEsol and 2.6 μB in HSE06+D3(BJ)."]}, "run_times": ["r²SCAN+rVV10 scan of a sheet's lattice constant in the DFT code (2 atoms): 7 s on 8 vCPUs (AMD EPYC).", "r²SCAN+rVV10 relaxation of a clean slab (50 atoms): 43 s on 16 vCPUs (AMD EPYC).", "search for sites and paths on the learned potential PET-MAD-S v1.6.0 (51 atoms): 46 s on 8 vCPUs (Intel Xeon).", "r²SCAN+rVV10 single points that steer the search in the DFT code, 4 runs (51 atoms): 17 to 28 s each on one H100.", "search for sites and paths on the learned potential PET-OMat-S v1.0.0, corrected to the DFT points so far, 16 runs (51 atoms): 54 to 164 s each on 8 vCPUs (AMD EPYC, Intel Xeon).", "r²SCAN+rVV10 points that settle a minimum, and its search for lower states, in the DFT code, 4 runs (51 atoms): 24 to 63 s each on one H100.", "r²SCAN+rVV10 points that settle a saddle, and its search for lower states, in the DFT code, 6 runs (51 atoms): 30 to 139 s each on one H100.", "r²SCAN+rVV10 single point of a clean slab, with the search for lower states, in the DFT code (50 atoms): 10 s on one H100.", "r²SCAN+rVV10 states of a free atom in the DFT code (1 atoms): 242 s on 8 vCPUs (AMD EPYC).", "r²SCAN+rVV10 single point of a clean slab, for its band edges, in the DFT code (50 atoms): 9 s on 32 vCPUs (Intel Xeon).", "rev-vdW-DF2 scan of a sheet's lattice constant in the DFT code (2 atoms): 8 s on 8 vCPUs (AMD EPYC).", "rev-vdW-DF2 relaxation of a clean slab, 2 runs (50 atoms): 9 to 13 s each on one H100.", "rev-vdW-DF2 single point of a clean slab, with the search for lower states, in the DFT code (50 atoms): 10 s on one H100.", "rev-vdW-DF2 states of a free atom in the DFT code (1 atoms): 81 s on 8 vCPUs (AMD EPYC).", "rev-vdW-DF2 points that settle a minimum, and its search for lower states, in the DFT code, 2 runs (51 atoms): 27 to 86 s each on one H100.", "rev-vdW-DF2 single points that steer the search in the DFT code (51 atoms): 25 s on one H100.", "rev-vdW-DF2 points that settle a saddle, and its search for lower states, in the DFT code, 5 runs (51 atoms): 39 to 253 s each on one H100.", "PBEsol scan of a sheet's lattice constant in the DFT code (2 atoms): 7 s on 8 vCPUs (AMD EPYC).", "PBEsol relaxation of a clean slab, 2 runs (50 atoms): 8 to 12 s each on one H100.", "PBEsol single point of a clean slab, with the search for lower states, in the DFT code (50 atoms): 9 s on one H100.", "PBEsol states of a free atom in the DFT code (1 atoms): 33 s on 8 vCPUs (AMD EPYC).", "PBEsol points that settle a minimum, and its search for lower states, in the DFT code, 2 runs (51 atoms): 43 to 77 s each on one H100.", "PBEsol single points that steer the search in the DFT code (51 atoms): 13 s on one H100.", "PBEsol points that settle a saddle, and its search for lower states, in the DFT code (51 atoms): 39 s on one H100.", "HSE06+D3(BJ) single point of a clean slab, with the search for lower states, in the DFT code (50 atoms): 18 s on one H100.", "HSE06+D3(BJ) states of a free atom in the DFT code (1 atoms): 86 s on 8 vCPUs (AMD EPYC).", "HSE06+D3(BJ) single point of a clean slab, for its band edges, in the DFT code (50 atoms): 9 s on one H100.", "HSE06+D3(BJ) single points, with the search for lower states, in the DFT code (51 atoms): 40 s on one H100."]}